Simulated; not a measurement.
{"formula": "Cr(SO4)F", "space_group": "C2/c", "property": "infrared spectrum", "method": {"name": "r²SCAN+U (U = 1 eV on Cr), from the harmonic vibrations at Γ and the Born charges, with those charges from Berry phases, and with the electronic permittivity in HSE06", "program": "dft", "known_error": "In our tests of r²SCAN on 200 measured infrared and Raman lines of 41 crystals, half of the frequencies were within 1.6% and nine in ten within 7%, soft ones worst, but no intensity was compared with a measurement; none of those tests was on a magnet."}, "notes": ["In our tests HSE06's electronic permittivity was 5% below the measured one in MnO, and 7 to 25% below PBEsol+U's in four oxides.", "By symmetry, the optical modes are 8Ag + 10Bg, seen in Raman spectra alone; and 10Au + 11Bu, seen in infrared spectra alone.", "Only a few kinds of bond are examined in naming a mode's motion, so it may also stretch others.", "The lines are at their harmonic, transverse frequencies. Stability away from Γ wasn't calculated. Intensities are areas, averaged over directions and for a mole of the formula as it's written. A relative one has the largest as 100, and is null where symmetry forbids the line. Brackets give the direction of the field that is absorbed. Only the main shares of the kinetic energy are given.", "The remaining notes are on the crystal's structure and ground state.", "In our tests on oxides, the gap in r²SCAN with a U missed measured ones by 0.5 eV on average, and was about as often too wide as too narrow.", "r²SCAN+U can choose the wrong magnetic order, or give one to a crystal that really has none."], "caution": "The crystal's structure or ground state is in some doubt; see the notes after the results.", "values": {"infrared_active_lines": 21, "strongest_line_cm-1": 1101, "its_intensity_km_per_mol": 1825, "total_intensity_km_per_mol": 6284, "highest_polar_longitudinal_frequency_cm-1": 1270, "lines": [{"frequency_cm-1": 99, "symmetry": "Bg", "relative_intensity": null, "raman_active": true, "kinetic_energy": "O 75%"}, {"frequency_cm-1": 129, "symmetry": "Bg", "relative_intensity": null, "raman_active": true, "kinetic_energy": "O 56%, F 28%, S 17%", "motion": "shifts SO₄ groups"}, {"frequency_cm-1": 130, "symmetry": "Au (∥ b)", "relative_intensity": 0, "raman_active": false, "kinetic_energy": "O 94%", "motion": "turns SO₄ groups"}, {"frequency_cm-1": 144, "symmetry": "Ag", "relative_intensity": null, "raman_active": true, "kinetic_energy": "O 99%", "motion": "turns SO₄ groups"}, {"frequency_cm-1": 163, "symmetry": "Bu (⊥ b)", "relative_intensity": 0, "raman_active": false, "kinetic_energy": "O 52%, Cr 37%"}, {"frequency_cm-1": 195, "symmetry": "Bg", "relative_intensity": null, "raman_active": true, "kinetic_energy": "O 63%, F 22%"}, {"frequency_cm-1": 197, "symmetry": "Bu (⊥ b)", "relative_intensity": 1, "raman_active": false, "kinetic_energy": "O 58%, F 25%"}, {"frequency_cm-1": 233, "symmetry": "Bu (⊥ b)", "relative_intensity": 3, "raman_active": false, "kinetic_energy": "O 41%, Cr 39%"}, {"frequency_cm-1": 242, "symmetry": "Au (∥ b)", "relative_intensity": 0, "raman_active": false, "kinetic_energy": "F 58%, Cr 19%, O 15%"}, {"frequency_cm-1": 250, "symmetry": "Ag", "relative_intensity": null, "raman_active": true, "kinetic_energy": "O 55%, S 26%, F 19%", "motion": "shifts SO₄ groups"}, {"frequency_cm-1": 268, "symmetry": "Bg", "relative_intensity": null, "raman_active": true, "kinetic_energy": "O 62%, F 36%"}, {"frequency_cm-1": 268, "symmetry": "Bu (⊥ b)", "relative_intensity": 5, "raman_active": false, "kinetic_energy": "F 58%, O 26%, Cr 15%"}, {"frequency_cm-1": 284, "symmetry": "Ag", "relative_intensity": null, "raman_active": true, "kinetic_energy": "F 79%"}, {"frequency_cm-1": 290, "symmetry": "Au (∥ b)", "relative_intensity": 6, "raman_active": false, "kinetic_energy": "Cr 86%"}, {"frequency_cm-1": 328, "symmetry": "Bu (⊥ b)", "relative_intensity": 12, "raman_active": false, "kinetic_energy": "Cr 51%, O 46%"}, {"frequency_cm-1": 360, "symmetry": "Bg", "relative_intensity": null, "raman_active": true, "kinetic_energy": "O 82%, S 17%"}, {"frequency_cm-1": 385, "symmetry": "Au (∥ b)", "relative_intensity": 6, "raman_active": false, "kinetic_energy": "Cr 49%, O 46%"}, {"frequency_cm-1": 405, "symmetry": "Ag", "relative_intensity": null, "raman_active": true, "kinetic_energy": "O 99%", "motion": "bends SO₄ groups"}, {"frequency_cm-1": 412, "symmetry": "Au (∥ b)", "relative_intensity": 5, "raman_active": false, "kinetic_energy": "O 62%, Cr 28%", "motion": "bends SO₄ groups"}, {"frequency_cm-1": 421, "symmetry": "Bu (⊥ b)", "relative_intensity": 26, "raman_active": false, "kinetic_energy": "O 59%, Cr 40%", "motion": "stretches Cr–O"}, {"frequency_cm-1": 454, "symmetry": "Au (∥ b)", "relative_intensity": 0, "raman_active": false, "kinetic_energy": "Cr 63%, F 20%, O 17%", "motion": "stretches Cr–F"}, {"frequency_cm-1": 497, "symmetry": "Ag", "relative_intensity": null, "raman_active": true, "kinetic_energy": "O 99%", "motion": "bends SO₄ groups"}, {"frequency_cm-1": 514, "symmetry": "Bu (⊥ b)", "relative_intensity": 30, "raman_active": false, "kinetic_energy": "F 74%, Cr 25%", "motion": "stretches Cr–F"}, {"frequency_cm-1": 525, "symmetry": "Au (∥ b)", "relative_intensity": 6, "raman_active": false, "kinetic_energy": "O 88%", "motion": "bends SO₄ groups"}, {"frequency_cm-1": 565, "symmetry": "Bg", "relative_intensity": null, "raman_active": true, "kinetic_energy": "F 77%", "motion": "stretches Cr–F"}, {"frequency_cm-1": 571, "symmetry": "Bg", "relative_intensity": null, "raman_active": true, "kinetic_energy": "O 60%, S 20%, F 20%", "motion": "bends SO₄ groups"}, {"frequency_cm-1": 573, "symmetry": "Bu (⊥ b)", "relative_intensity": 0, "raman_active": false, "kinetic_energy": "O 62%, S 31%", "motion": "bends SO₄ groups"}, {"frequency_cm-1": 648, "symmetry": "Bu (⊥ b)", "relative_intensity": 2, "raman_active": false, "kinetic_energy": "O 63%, S 28%", "motion": "bends SO₄ groups"}, {"frequency_cm-1": 649, "symmetry": "Ag", "relative_intensity": null, "raman_active": true, "kinetic_energy": "O 74%, S 25%", "motion": "bends SO₄ groups"}, {"frequency_cm-1": 651, "symmetry": "Bg", "relative_intensity": null, "raman_active": true, "kinetic_energy": "O 71%, S 29%", "motion": "bends SO₄ groups"}, {"frequency_cm-1": 668, "symmetry": "Au (∥ b)", "relative_intensity": 0, "raman_active": false, "kinetic_energy": "O 71%, S 22%", "motion": "bends SO₄ groups"}, {"frequency_cm-1": 1064, "symmetry": "Au (∥ b)", "relative_intensity": 18, "raman_active": false, "kinetic_energy": "O 93%", "motion": "stretches S–O symmetrically"}, {"frequency_cm-1": 1068, "symmetry": "Ag", "relative_intensity": null, "raman_active": true, "kinetic_energy": "O 93%", "motion": "stretches S–O"}, {"frequency_cm-1": 1075, "symmetry": "Bu (⊥ b)", "relative_intensity": 60, "raman_active": false, "kinetic_energy": "O 61%, S 38%", "motion": "stretches S–O antisymmetrically"}, {"frequency_cm-1": 1101, "symmetry": "Bu (⊥ b)", "relative_intensity": 100, "raman_active": false, "kinetic_energy": "O 56%, S 44%", "motion": "stretches S–O antisymmetrically"}, {"frequency_cm-1": 1101, "symmetry": "Bg", "relative_intensity": null, "raman_active": true, "kinetic_energy": "O 61%, S 39%", "motion": "stretches S–O antisymmetrically"}, {"frequency_cm-1": 1114, "symmetry": "Au (∥ b)", "relative_intensity": 62, "raman_active": false, "kinetic_energy": "O 62%, S 38%", "motion": "stretches S–O antisymmetrically"}, {"frequency_cm-1": 1124, "symmetry": "Ag", "relative_intensity": null, "raman_active": true, "kinetic_energy": "O 67%, S 33%", "motion": "stretches S–O antisymmetrically"}, {"frequency_cm-1": 1204, "symmetry": "Bg", "relative_intensity": null, "raman_active": true, "kinetic_energy": "O 60%, S 40%", "motion": "stretches S–O antisymmetrically"}]}, "structure": {"cell": {"a": 7.241, "b": 7.049, "c": 7.232, "beta": 119.74}, "sites": [["Cr", "4c", 0.25, 0.25, 0], ["S", "4e", 0, 0.1339, 0.25], ["O", "8f", 0.0982, 0.2609, 0.1619], ["O", "8f", 0.1642, 0.0163, 0.4221], ["F", "4e", 0, 0.6636, 0.25]], "relaxed_in": "r²SCAN+U (U = 1 eV on Cr)", "starting_structure": "a calculated one, made by putting other elements into a structure from the Materials Project or the Crystallography Open Database and relaxing it with the learned potential PET-OMat"}, "ground_state": {"method": "r²SCAN+U", "program": "dft", "energy_above_hull_meV_per_atom": 0, "magnetic_order": "antiferromagnetic"}, "notes_on_the_results": {"notes": ["The Born charges, as means over directions and each element's atoms, are 3.74 for Cr, 4.50 for S, −1.75 for O and −1.23 for F. A line's dipole needn't follow from the mean Born charges, since their principal values run from 2.80 to 4.46 for Cr, from −3.58 to −0.85 for O and from −2.54 to −0.56 for F.", "The remaining notes are on the crystal's structure and ground state.", "In rougher runs, whose k-points may differ, another magnetic order lies only 2.3 meV per Cr above the one that is given, and has a gap in r²SCAN+U that is about 0.4 eV narrower."]}, "run_times": {"this_property": ["r²SCAN+U finite-difference Γ-point phonons with their ground state (14 atoms, 72 k-points, spin-polarised): 2.4 min on 16 vCPUs (AMD EPYC).", "r²SCAN+U single point with Berry-phase polarisation, 22 runs (14 atoms, 5×5×5 k-mesh, spin-polarised): 9 to 47 s each on 16 vCPUs, summing to 5.0 min.", "HSE06 single point (14 atoms, 18 k-points, spin-polarised): 10 s on 16 vCPUs (AMD EPYC).", "HSE06 DFPT permittivity and Born charges with their ground state (14 atoms, 18 k-points, further k-points of its own for the field's response, spin-polarised): 4.4 min on 16 vCPUs (AMD EPYC).", "Together these used 3.2 vCPU-hours."]}}